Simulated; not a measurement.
{"film": "amorphous In–Ga oxide (In:Ga = 3:1)", "defect": "an oxygen vacancy", "method": "Plane-wave PAW DFT in VASP 6.6.1, with the potentials In_d, Ga_d_GW, Zn, O and H, at 450 eV, in a periodic amorphous cell of about 72 metal atoms, made self-consistent at the one k-point (¼, ¼, ¼). Each run begins with a rough one in PBEsol, which in a charged cell gives a BRMIX warning, as it starts from neutral atoms. Every run is a single point at a structure that r²SCAN relaxed in our DFT code, in a cell that a learned potential had quenched. A defect's structure is a minimum from a search about one site. It needn't be the lowest there, nor its charge the stable one. The cell has one defect for about 100 O, and a uniform background cancels any charge. Its O are matched to the perfect film's by the least movement, which also names any vacant site, and a distance from the defect is from the nearest of that site and its H. r²SCAN and LAK are meta-GGAs, and HSE06 is a screened hybrid. A shift is a core electron's binding energy, as XPS sees it, less its element's mean in the perfect cell. An initial-state shift has no hole, and is that of the depth of r²SCAN's 1s level, for the metals too. A shift with the hole comes from the cost in total energy of taking an electron from one atom's O 1s, In 3d, Ga 2p or Zn 2p shell and out of the cell, while the valence electrons relax, without spin, and the atoms and the other core electrons are held. That cost less the 1s level's depth is set against its mean over eight O, or two atoms of that metal, drawn at random from the perfect cell, and the difference is added to the initial-state shift. A defect's cell is aligned with the perfect one on the levels of the half of the atoms that lie furthest from the defect. The atoms described are any hydroxyl's O, the nearest metal to any H on metal and, where electrons are trapped, the nearby metal or pair of metals whose spheres gain most s electrons in r²SCAN. Beside an H, those must also match the metals that hold the electrons in our DFT code. If that leaves no O or no metal, the most changed one is added, which is that within 4 Å whose 1s level the defect moves most, up or down. In, Ga and Zn count as bonded to O within 2.65, 2.35 and 2.5 Å, and to H within 2.45, 2.2 and 2.25, and H to O within 1.3. Sites with no such form, which can be most of them, give no value. Two sites that lead to one form count once, and a quantity is over those that have it in all its methods.", "film's_making": "The film is modelled by 8 cubic, periodic and stoichiometric cells of 180 atoms, with no surface and no hydrogen of their own. A learned potential cooled each from a melt, at 10 K/ps from 1,900 to 700 K, at no pressure. r²SCAN relaxed the cells to zero pressure, though a cube keeps a shear stress of about 1 GPa, and aged them: it put a vacancy (neutral, and +2) or a proton at each O, or a hydride beside each metal atom, relaxed, undid that and relaxed again, and kept any form that was over 0.04 eV lower with no O–O or metal–metal bond. A wider search can still find lower ones. A sputtered or ALD film isn't made so, and its structure may differ.", "known_errors": "An initial-state shift can have the wrong sign beside a defect: in our first 450 or so defects, r²SCAN's hole added 0.4 to 1.0 eV at a hydroxyl, and took 0.3 to 1.0 eV from a metal with trapped electrons, 0.2 ± 0.1 from a hydride's metal and 0.1 ± 0.2 from an O beside a vacancy. Beside a charged defect that was alone, with no free carriers, the shifts would be roughly 0.2 eV higher for each positive charge and lower for each negative one, which can be 100% of them, and that isn't added. The few drawn atoms leave the zero of the shifts with a hole unsure by about 0.04 eV, or 8% of a shift of 0.5 eV. In five defects' cells, a cutoff of 600 eV or four k-points moved r²SCAN's shifts by at most 0.01 eV, or 2% of their mean size. Between gases, such shifts were within about 5% of those of PySCF with all electrons, though each metal had only two or three gases. No larger cell was tried, and no second code has repeated a film.", "lab_check": "Against hydroxyls' measured O 1s shifts in eight crystalline hydroxides and oxyhydroxides, r²SCAN's were 14% (0.16 eV) off on average, mostly too small, which passes our bar of 25%. LAK's and HSE06's were 12% off. In amorphous InGaZnO₄, ZnGa₂O₄ and ZnAl₂O₄, seven separations of O 1s from a metal's line, less the same in that metal's own oxide, were 92% (0.23 eV) off in r²SCAN, which misses that bar, though the sources themselves scatter by 0.1 to 0.3 eV. The shifts of metal–metal bonds in GaSe and InSe had the right sign and were 33% too small, but are too few for a test. No shift at a vacancy or a hydride was checked.", "summary_of": "XPS shifts", "density_g/cm³": 6.51, "cells": 8, "the Ga 2p shift of a metal with a share of the trapped electrons at charge 0, with the hole, in eV": {"values": 14, "how_many_of_those_are_of_a_form_that": {"is shallow in r²SCAN, and may ionise in a larger cell": 3, "relaxes to another structure in HSE06": 1}, "mean": {"r²SCAN": -0.48, "LAK": -0.52, "HSE06": -0.52}, "standard_deviation": {"r²SCAN": 0.3, "LAK": 0.33, "HSE06": 0.33}, "least": {"r²SCAN": -1.22, "LAK": -1.33, "HSE06": -1.39}, "most": {"r²SCAN": -0.11, "LAK": -0.12, "HSE06": -0.14}}, "the Ga 2p shift of the most changed metal within 4 Å at charge +2, with the hole, in eV": {"values": 8, "how_many_of_those_are_of_a_form_that": {"leaves a lasting rearrangement of the film": 2, "lies over another that a wider search found at its site": 2, "relaxes to another structure in HSE06": 1}, "mean": {"r²SCAN": 0.14, "LAK": 0.16, "HSE06": 0.15}, "standard_deviation": {"r²SCAN": 0.35, "LAK": 0.36, "HSE06": 0.37}, "least": {"r²SCAN": -0.62, "LAK": -0.64, "HSE06": -0.64}, "most": {"r²SCAN": 0.55, "LAK": 0.58, "HSE06": 0.58}, "mean_by_the_atom's_neighbours,_or_for_a_hydroxyl's_H_by_its_O's": {"4 O (5 values)": {"r²SCAN": 0.16, "LAK": 0.17, "HSE06": 0.17}, "5 O (3 values)": {"r²SCAN": 0.12, "LAK": 0.14, "HSE06": 0.12}}}, "the In 3d shift of a metal with a share of the trapped electrons at charge 0, with the hole, in eV": {"values": 35, "how_many_of_those_are_of_a_form_that": {"is shallow in r²SCAN, and may ionise in a larger cell": 18, "leaves a lasting rearrangement of the film": 3, "relaxes to another structure in HSE06": 2}, "mean": {"r²SCAN": -0.33, "LAK": -0.35, "HSE06": -0.4}, "standard_deviation": {"r²SCAN": 0.19, "LAK": 0.2, "HSE06": 0.21}, "least": {"r²SCAN": -0.65, "LAK": -0.72, "HSE06": -0.77}, "most": {"r²SCAN": 0.16, "LAK": 0.17, "HSE06": 0.15}, "mean_by_the_atom's_neighbours,_or_for_a_hydroxyl's_H_by_its_O's": {"3 O (5 values)": {"r²SCAN": -0.28, "LAK": -0.3, "HSE06": -0.32}, "4 O (17 values)": {"r²SCAN": -0.35, "LAK": -0.38, "HSE06": -0.41}, "5 O (13 values)": {"r²SCAN": -0.33, "LAK": -0.34, "HSE06": -0.41}}}, "the In 3d shift of the most changed metal within 4 Å at charge +2, with the hole, in eV": {"values": 27, "how_many_of_those_are_of_a_form_that": {"leaves a lasting rearrangement of the film": 12, "lies over another that a wider search found at its site": 6, "relaxes to another structure in HSE06": 1}, "mean": {"r²SCAN": 0.38, "LAK": 0.39, "HSE06": 0.41}, "standard_deviation": {"r²SCAN": 0.25, "LAK": 0.26, "HSE06": 0.26}, "least": {"r²SCAN": -0.18, "LAK": -0.22, "HSE06": -0.16}, "most": {"r²SCAN": 0.79, "LAK": 0.8, "HSE06": 0.84}, "mean_by_the_atom's_neighbours,_or_for_a_hydroxyl's_H_by_its_O's": {"4 O (6 values)": {"r²SCAN": 0.54, "LAK": 0.53, "HSE06": 0.6}, "5 O (16 values)": {"r²SCAN": 0.34, "LAK": 0.35, "HSE06": 0.37}, "6 O (5 values)": {"r²SCAN": 0.31, "LAK": 0.33, "HSE06": 0.31}}}, "the O 1s shift of the most changed O within 4 Å at charge +2, with the hole, in eV": {"values": 35, "how_many_of_those_are_of_a_form_that": {"leaves a lasting rearrangement of the film": 14, "lies over another that a wider search found at its site": 8, "relaxes to another structure in HSE06": 2}, "mean": {"r²SCAN": 0.4, "LAK": 0.41, "HSE06": 0.42}, "standard_deviation": {"r²SCAN": 0.41, "LAK": 0.43, "HSE06": 0.42}, "least": {"r²SCAN": -0.54, "LAK": -0.54, "HSE06": -0.55}, "most": {"r²SCAN": 1.1, "LAK": 1.13, "HSE06": 1.15}, "mean_by_the_atom's_neighbours,_or_for_a_hydroxyl's_H_by_its_O's": {"In2Ga (7 values)": {"r²SCAN": 0.28, "LAK": 0.29, "HSE06": 0.29}, "In2Ga2 (6 values)": {"r²SCAN": 0.79, "LAK": 0.81, "HSE06": 0.81}, "In3 (6 values)": {"r²SCAN": -0.11, "LAK": -0.11, "HSE06": -0.09}, "In3Ga (6 values)": {"r²SCAN": 0.44, "LAK": 0.46, "HSE06": 0.45}, "In4 (8 values)": {"r²SCAN": 0.41, "LAK": 0.43, "HSE06": 0.44}}}, "the O 1s shift of the most changed O within 4 Å at charge 0, with the hole, in eV": {"values": 28, "how_many_of_those_are_of_a_form_that": {"is shallow in r²SCAN, and may ionise in a larger cell": 12, "leaves a lasting rearrangement of the film": 2, "relaxes to another structure in HSE06": 2}, "mean": {"r²SCAN": 0.01, "LAK": -0.02, "HSE06": -0.02}, "standard_deviation": {"r²SCAN": 0.39, "LAK": 0.41, "HSE06": 0.41}, "least": {"r²SCAN": -1.5, "LAK": -1.58, "HSE06": -1.61}, "most": {"r²SCAN": 0.62, "LAK": 0.64, "HSE06": 0.61}, "mean_by_the_atom's_neighbours,_or_for_a_hydroxyl's_H_by_its_O's": {"In2Ga (10 values)": {"r²SCAN": -0.02, "LAK": -0.04, "HSE06": -0.05}, "In2Ga2 (3 values)": {"r²SCAN": 0.17, "LAK": 0.12, "HSE06": 0.14}, "In3 (4 values)": {"r²SCAN": -0.54, "LAK": -0.58, "HSE06": -0.58}, "In3Ga (3 values)": {"r²SCAN": 0.45, "LAK": 0.45, "HSE06": 0.45}, "In4 (5 values)": {"r²SCAN": 0.05, "LAK": 0.02, "HSE06": 0.04}, "InGa2 (3 values)": {"r²SCAN": 0.15, "LAK": 0.15, "HSE06": 0.14}}}, "the change from the perfect film in the mean initial-state shift of the O within 4 Å of the defect at charge +2, in eV": {"values": 35, "how_many_of_those_are_of_a_form_that": {"leaves a lasting rearrangement of the film": 14, "lies over another that a wider search found at its site": 8, "relaxes to another structure in HSE06": 2}, "mean": {"r²SCAN": 0.18}, "standard_deviation": {"r²SCAN": 0.14}, "least": {"r²SCAN": -0.11}, "most": {"r²SCAN": 0.48}}, "the change from the perfect film in the mean initial-state shift of the O within 4 Å of the defect at charge 0, in eV": {"values": 28, "how_many_of_those_are_of_a_form_that": {"is shallow in r²SCAN, and may ionise in a larger cell": 12, "leaves a lasting rearrangement of the film": 2, "relaxes to another structure in HSE06": 2}, "mean": {"r²SCAN": 0.02}, "standard_deviation": {"r²SCAN": 0.08}, "least": {"r²SCAN": -0.21}, "most": {"r²SCAN": 0.19}}, "the change from the perfect film in the number of the cell's O with an initial-state shift of over +0.8 eV at charge +2": {"values": 35, "how_many_of_those_are_of_a_form_that": {"leaves a lasting rearrangement of the film": 14, "lies over another that a wider search found at its site": 8, "relaxes to another structure in HSE06": 2}, "mean": {"r²SCAN": 0.94}, "standard_deviation": {"r²SCAN": 1.19}, "least": {"r²SCAN": -2.0}, "most": {"r²SCAN": 4.0}}, "the change from the perfect film in the number of the cell's O with an initial-state shift of over +0.8 eV at charge 0": {"values": 28, "how_many_of_those_are_of_a_form_that": {"is shallow in r²SCAN, and may ionise in a larger cell": 12, "leaves a lasting rearrangement of the film": 2, "relaxes to another structure in HSE06": 2}, "mean": {"r²SCAN": -0.11}, "standard_deviation": {"r²SCAN": 0.69}, "least": {"r²SCAN": -2.0}, "most": {"r²SCAN": 1.0}}}